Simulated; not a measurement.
{"formula": "Nb5Si3", "space_group": "I4/mcm", "property": "relaxed structure and formation energy", "method": {"name": "r²SCAN", "program": "dft", "known_error": "On alloys and other crystals with few anions or none in our tests, it missed measured formation enthalpies by 0.05 eV per atom and volumes by 1.5% on average."}, "notes": ["A learned potential took the relaxation's first steps, and DFT finished it. No distortion of lower symmetry was looked for, except any that an order of spins or orbitals brings, so the crystal may be unstable against one.", "The hull is built from a list of measured and predicted phases of these elements, in the same method. Most of those were relaxed by a learned potential and then loosely by DFT, which in a few left the potential's cell as it was.", "In our tests the cohesive energies of 22 transition metals missed by 0.4 eV per atom on average, and a compound carries its elements' errors in proportion.", "The states at the Fermi level are averaged over about 0.1 eV.", "A label such as Nb1 counts that element's sites, in the structure's order.", "The formation energy is relative to bcc Nb and diamond Si.", "A real form can lie above another if it is made at high pressure or temperature. DFT can also misrank two forms, as r²SCAN puts rutile above anatase, and hcp Co above bcc.", "The relaxed crystal is itself among the listed phases, one from the Materials Project."], "values": {"formation_energy_eV_per_atom": -0.693, "energy_above_hull_meV_per_atom": 44, "cohesive_energy_eV_per_atom": 6.46, "band_gap_eV": 0.0, "states_at_fermi_level_per_eV_per_atom": 0.47, "unenhanced_sommerfeld_coefficient_mJ_per_K2_per_mol_of_atoms": 1.1, "density_g_per_cm3": 7.13, "volume_Å3_per_atom": 15.98, "magnetic_order": "none", "dimensions_of_bonding": 3, "is_polar": false, "nearest_neighbours_Å": {"Nb–Nb": 2.53, "Si–Si": 2.53, "Nb–Si": 2.65}, "neighbours": {"Nb1": "10 Nb (2 at 2.53 and 8 at 3.19 Å) and 4 Si at 2.66 Å", "Nb2": "6 Si at 2.65 to 2.93 Å and 9 Nb at 2.91 to 3.29 Å", "Si1": "2 Si at 2.53 Å and 8 Nb at 2.65 Å", "Si2": "10 Nb (4 at 2.66, 2 at 2.69 and 4 at 2.93 Å)"}, "lowest_mixture_of_other_formulas": [{"formula": "Nb3Si2", "space_group": "P4/mbm", "share_of_atoms": 0.625, "formation_energy_eV_per_atom": -0.704, "structure_is_from": "the Materials Project"}, {"formula": "Nb2Si", "space_group": "I4/mcm", "share_of_atoms": 0.375, "formation_energy_eV_per_atom": -0.631, "structure_is_by_analogy": true}], "energy_above_that_mixture_meV_per_atom": -17}, "measured": ["Measured at an unlisted temperature: a = 10.018 Å and c = 5.072 Å (Acta Chemica Scandinavica 9, 1107, 1955; COD 1537677). The relaxed volume is 0.5% larger. In the measured cell, the relaxed fractional coordinates put every atom within 0.08 Å of its measured place.", "The measured melting point is 2788 K (quoted by Roy, arXiv:1805.10861, 2018).", "Measured: band gap 0 eV (metallic, no gap).", "Measured: density 7.15 g/cm³ (β, W5Si3 type).", "Measured: density 7.16 g/cm³.", "Measured: density 7.09 g/cm³ (α, tetragonal, X-ray).", "Measured: formation enthalpy -516 kJ/mol (give or take 0.025, at 298 K).", "Measured: formation enthalpy -451.9 kJ/mol (tetragonal, 298 K).", "Measured: formation enthalpy -485.3 kJ/mol (298 K).", "Measured: volume 16.03 Å³/atom (diffraction)."], "structure": {"cell": {"a": 10.05, "c": 5.064}, "sites": [["Nb", "4b", 0, 0.5, 0.25], ["Nb", "16k", 0.0761, 0.2189, 0], ["Si", "4a", 0, 0, 0.25], ["Si", "8h", 0.1645, 0.6645, 0]], "relaxed_in": "r²SCAN", "before_relaxation": {"source": "a measured one from the Crystallography Open Database", "space_group": "I4/mcm", "cell": {"a": 10.018, "c": 5.072}, "sites": [["Nb", "4b", 0, 0.5, 0.25], ["Nb", "16k", 0.074, 0.223, 0], ["Si", "4a", 0, 0, 0.25], ["Si", "8h", 0.17, 0.67, 0]]}}, "notes_on_the_results": {"notes": ["The crystal lies 44 meV per atom above another structure of this formula, a measured one (COD 1528784) in space group I4/mcm too but with its atoms arranged differently. That structure has a formation energy of −0.738 eV per atom and 16.1 Å³ per atom, and is listed with 16 atoms in its primitive cell. On its own mesh of k-points, that structure's gap is zero in r²SCAN.", "No lower state came from starting with parallel spins."]}, "run_times": {"relaxation_and_ground_state": ["r²SCAN single point, 5 runs (16 atoms): from 7 s (160 k-points, light settings) to 45 s (360 k-points) on 4 vCPUs, summing to 2.4 min.", "r²SCAN relaxation (16 atoms, 160 k-points, 4 steps): 20 s on 16 vCPUs (AMD EPYC).", "r²SCAN single point with band energies (16 atoms, 160 k-points, bands at 129 k-points): 15 s on 16 vCPUs (AMD EPYC).", "Together these used 19 vCPU-minutes."]}}